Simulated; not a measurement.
{"formula": "Ba4AuZn2", "space_group": "Cmcm", "property": "Mössbauer parameters", "of": {"nucleus": "197Au"}, "method": {"name": "r²SCAN", "program": "dft", "known_error": "Those of linear gold(I) were 11 to 38% too small, and those of square-planar gold(III) up to 1.9 mm/s off, most of all where the measured one is near zero. These runs use the DFT code's usual PAW data, as the ground state did."}, "notes": ["The hyperfine field rests on the calculated magnetic order, leaves out its orbital and dipolar parts, which can be as large, and isn't given as a value. It has hardly been tested at this nucleus, and may be several times off.", "Spin–orbit coupling is left out, which can move the gradients at and beside Au. In our tests it moved some heavy elements' by next to nothing, and Bi's in Bi₂Se₃ by over half.", "The gradients are those of the magnetic state, whose order, uneven filling of the orbitals or slight distortion can give a site a gradient or an asymmetry that the structure's symmetry forbids.", "The line was fitted to shifts from −1.47 to +2.45 mm/s, so one outside that range may be further off.", "The remaining notes are on the crystal's structure and ground state.", "r²SCAN can give a metal moments that are too large, or that the real one lacks, and can choose the wrong order."], "caution": "The crystal's structure or ground state is in some doubt; see the notes after the results.", "structure": {"cell": {"a": 4.462, "b": 12.471, "c": 21.6}, "sites": [["Ba", "4a", 0, 0, 0], ["Ba", "4c", 0, 0.4708, 0.25], ["Ba", "8f", 0, 0.266, 0.6369], ["Au", "4c", 0, 0.186, 0.25], ["Zn", "8f", 0, 0.2817, 0.0175]], "relaxed_in": "r²SCAN", "starting_structure": "a calculated one from the Alexandria database"}, "values": {"sites": {"Au": {"isomer_shift_mm_per_s": null, "quadrupole_splitting_mm_per_s": -1.19, "Vzz_1e21_V_per_m2": -11.2, "asymmetry": 0.03, "Vzz_axis": "along b (towards a neighbouring Ba)", "contact_hyperfine_field_T": null}}}, "ground_state": {"method": "r²SCAN", "program": "dft", "energy_above_hull_meV_per_atom": 54, "magnetic_order": "ferromagnetic", "kind_of_order_is_decided_in_this_method": false}, "notes_on_the_results": {"notes": ["The parameters are for atoms at rest. Velocities are for the γ ray of 77.3 keV. The splitting has the sign of eQVzz, for the ground level's tabulated quadrupole moment Q of +547 mb (Stone, IAEA, INDC(NDS)-0833, 2021).", "At Au the isomer shift comes out as +7.63 mm/s.", "At Au the calculation gives a contact hyperfine field of −25.9 T, counted as positive along the crystal's net spin moment.", "The isomer shift is against a source in Pt, from the density at the nucleus by a straight line that is fitted to the measured shifts of 12 sites. It misses those by nearly a fifth of their range, so the shift isn't given as a value.", "The remaining notes are on the crystal's structure and ground state.", "The magnetic order is undecided, since no order with opposed spins was tried."]}, "run_times": {"this_property": ["r²SCAN single point with electric field gradients (14 atoms, 300 k-points, spin-polarised): 9.1 min on 16 vCPUs (Intel Xeon).", "r²SCAN single point with electric field gradients on a coarser k-mesh as a check (14 atoms, 160 k-points, spin-polarised): 77 s on 16 vCPUs (Intel Xeon).", "Together these used 2.8 vCPU-hours."]}}